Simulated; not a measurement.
{"formula": "Y3RhIr2ZnSn2", "space_group": "Amm2", "property": "optical response and colour of a metal", "method": {"name": "r²SCAN", "program": "dft", "known_error": "In our tests on 21 metals, its reflectance near 633 nm missed the measured one by 4 percentage points in the median, but by 19 to 28 in copper, TiN and AuAl₂, and in an earlier test by 38 in VN."}, "notes": ["The spectrum is that of independent particles, without local fields or spin–orbit coupling. The free electrons' damping isn't calculated, but taken as 0.1 eV. The transitions between bands are smeared by 0.1 eV, and their lifetimes, which would smooth peaks and dips, are left out.", "A reflectance is a flat surface's at normal incidence, and the colour is that of its mirror reflection in daylight. They and ε are means over polarisations. The film is free-standing and has that mean ε, and the sunlight is AM1.5G. The sphere is far smaller than the wavelength, and a value for a range is a mean over photon energy. The dip is the lowest clear local minimum from 390 to 750 nm, and its place is only rough.", "The lowest plasmon is taken as the first energy at which ε₁ rises through zero with an ε₂ under 2, or under 5 if that zero is sharp. The strongest peak of energy loss can lie far higher. Over 8 eV ε₁ often grazes zero, so the plasmon can be many eV wide, and another zero could have counted. Its energy hasn't been tested against measurement."], "values": {"unscreened_plasma_energy_of_free_electrons_eV": 3.11, "least_unscreened_plasma_energy_over_polarisations_eV": 1.84, "polarisation_of_plasmon_and_onset": "along a", "lowest_plasmon_eV": 14.83, "interband_onset_eV": null, "reflectance_percent": {"450 nm": 50, "550 nm": 45, "633 nm": 47, "650 nm": 48}, "permittivity_at_633_nm": {"ε1": 1.1, "ε2": 14}, "dip_in_reflectance": {"wavelength_nm": 580, "reflectance_percent": 44}, "interband_ε2": {"0.5 eV": 72, "0.75 eV": 50, "1 eV": 40, "1.25 eV": 24, "1.5 eV": 21, "2 eV": 14, "3 eV": 15, "5 eV": 8.9}, "colour_CIELAB": {"L*": 73, "a*": 1, "b*": -5, "C*": 5}, "sunlight_absorbed_by_an_opaque_piece_percent": 44, "daylight_through_a_10_nm_film_percent": 29, "width_of_hyperbolic_range_eV": 0.0, "absorption_of_a_small_sphere_in_water_um2_per_um3": {"400 to 700 nm": 15, "700 to 1350 nm": 6.2}, "mean_interband_ε2_from_800_to_2500_nm": 38}, "structure": {"cell": {"a": 3.858, "b": 12.779, "c": 7.437}, "sites": [["Y", "2a", 0, 0, 0], ["Y", "4d", 0, 0.2, 0.3738], ["Rh", "2a", 0, 0, 0.5753], ["Ir", "4e", 0.5, 0.1673, 0.0767], ["Zn", "2b", 0.5, 0, 0.319], ["Sn", "4e", 0.5, 0.1264, 0.7073]], "relaxed_in": "r²SCAN", "starting_structure": "a calculated one from the Open Quantum Materials Database"}, "ground_state": {"method": "r²SCAN", "program": "dft", "energy_above_hull_meV_per_atom": 34, "magnetic_order": "none"}, "notes_on_the_results": {"notes": ["The free electrons' plasma energy is 3.11 eV (4.3 along a, 1.8 along b and 2.7 along c). The plasmon is given for light polarised along a, where the crystal conducts best. That polarisation's ε₁ first rises through zero at 1.32 eV, but with an ε₂ of 20 that is too damped to count as a plasmon. The lowest zero that is sharp, or has little loss, is the plasmon at 14.83 eV.", "Up to 8 eV, the mean ε₂ of the transitions between bands has a local peak of 17 at 2.6 eV. For light polarised along a, the ε₂ of the transitions between bands is already over 1 at 0.3 eV, the lowest energy that is looked at, so no onset is given. A clear window, in which it stays under 1 just above the plasmon, is looked for only where the plasmon lies under 5 eV.", "At 633 nm, by axis, ε is −0.31 + 16i along a, 2.9 + 15i along b and 0.62 + 11i along c. Depending on the polarisation, it reflects 50% along a, 46% along b and 43% along c, a contrast of 7 points.", "The absorption of a small sphere of it in water has no strong, clear peak between 0.5 and 5 eV, but rises to 57 μm² per μm³ by 5 eV. The sphere's plasmon needs ε₁ near −3.5 and a small ε₂.", "From 2.68 eV to 4.05 eV, ε₁ is negative for one polarisation and positive for another, and that is the widest of several such stretches. But to count as hyperbolic it has to be larger in size than ε₂ in both, and no such range is 0.05 eV wide. Within that stretch it comes nearest at 3.52 eV, where ε is −2.4 + 10i along a, −1.5 + 12i along b and 2.6 + 12i along c."]}, "run_times": {"this_property": ["r²SCAN single point with independent-particle optics (9 atoms, 360 k-points, 90-point k-mesh for the optics, 147 bands, k·p interpolation between the k-points): 1.7 min on 4 vCPUs (AMD EPYC)."]}}